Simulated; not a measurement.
{"formula": "Sr2MgPt3Al4", "space_group": "P-4m2", "property": "electric field gradients and quadrupole couplings", "method": {"name": "r²SCAN", "program": "dft", "known_error": "These runs use's own PAW data, which differ from the ground state's."}, "notes": ["The gradients are for atoms at rest. Vzz is the tensor's principal value of largest size. A coupling is the size of eQVzz/h, for the isotope's tabulated quadrupole moment Q (Stone, IAEA, INDC(NDS)-0833, 2021). A site's number counts its element's sites in the structure's order.", "Spin–orbit coupling is left out, which can move the gradients at and beside Pt. In our tests it moved some heavy elements' by next to nothing, and Bi's in Bi₂Se₃ by over half.", "At Sr, Mg, Al1, Al2 and Al3, a coarser mesh of k-points may change the gradient by up to a quarter, or by 0.04 × 10²¹ V/m² where it is small."], "caution": "Some of these results are doubtful; see the notes after them.", "structure": {"cell": {"a": 4.313, "c": 11.017}, "sites": [["Sr", "2g", 0, 0.5, 0.258], ["Mg", "1a", 0, 0, 0], ["Pt", "1b", 0.5, 0.5, 0], ["Pt", "2g", 0, 0.5, 0.624], ["Al", "1c", 0.5, 0.5, 0.5], ["Al", "1d", 0, 0, 0.5], ["Al", "2g", 0, 0.5, 0.8572]], "relaxed_in": "r²SCAN", "starting_structure": "a calculated one from the Alexandria database"}, "values": {"sites": {"Sr": {"Vzz_1e21_V_per_m2": 3.6, "asymmetry": 0.03, "isotope": "87Sr", "quadrupole_coupling_size_MHz": 26.6, "highest_NQR_line_MHz": 4.43}, "Mg": {"Vzz_1e21_V_per_m2": -0.02}, "Pt1": {"Vzz_1e21_V_per_m2": -5.25, "asymmetry": 0.0, "Vzz_axis": "along c"}, "Pt2": {"Vzz_1e21_V_per_m2": -8.78, "asymmetry": 0.08, "Vzz_axis": "along c (towards a neighbouring Al)"}, "Al1": {"Vzz_1e21_V_per_m2": -0.35, "asymmetry": 0.0, "isotope": "27Al", "quadrupole_coupling_size_MHz": 1.25, "highest_NQR_line_MHz": 0.374}, "Al2": {"Vzz_1e21_V_per_m2": -0.17, "asymmetry": 0.0, "isotope": "27Al", "quadrupole_coupling_size_MHz": 0.586, "highest_NQR_line_MHz": 0.176}, "Al3": {"Vzz_1e21_V_per_m2": -1.44, "asymmetry": 0.6, "isotope": "27Al", "quadrupole_coupling_size_MHz": 5.11, "highest_NQR_line_MHz": 1.44}}}, "ground_state": {"method": "r²SCAN", "program": "dft", "energy_above_hull_meV_per_atom": 88, "magnetic_order": "none"}, "notes_on_the_results": {"notes": ["By Löwdin's projections in the DFT code, Pt1's d orbitals hold 9.12 electrons, and dxy + dx²−y² − (dxz + dyz)/2 − dz² is +0.02, with z along the axis of Vzz; Pt2's d orbitals hold 9.08 electrons, and dxy + dx²−y² − (dxz + dyz)/2 − dz² is +0.03, with z along the axis of Vzz. These counts move charge from anions to cations, so they compare only between sites with like neighbours, and to about 0.03 electron. A positive imbalance makes Vzz more positive, but uneven p orbitals, which aren't counted, often outweigh it.", "The gradient at Pt1 and Pt2 is what is left of large parts that cancel.", "We haven't compared a gradient at Pt1 and Pt2 with measurement, so the known error doesn't cover it.", "At Mg the asymmetry comes out as 0.00, and 25Mg's coupling and highest NQR line as 0.107 and 0.032 MHz. Only Vzz is given as a value, and it shows only that the gradient is near zero, since in a metal so small a one may be mostly the k-mesh's noise."]}, "run_times": {"this_property": ["r²SCAN single point with electric field gradients (10 atoms, 1,960 k-points): 3.1 min on 4 vCPUs (Intel Xeon).", "r²SCAN single point with electric field gradients on a coarser k-mesh as a check (10 atoms, 968 k-points): 52 s on 4 vCPUs (Intel Xeon).", "r²SCAN single point (10 atoms, 432 k-points): 39 s on 4 vCPUs (Intel Xeon).", "Together these used 19 vCPU-minutes."]}}